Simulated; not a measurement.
{"series": "The ions of FeHₙ(CO)4, in the gas", "what_changes": "the number of H ligands, n", "about": "These values are gathered from the members' own records, and the series may have further members that aren't given here. A pair of members is compared in the methods that have both. The methods disagree on it if two put it in opposite orders, each by more than any stated margin, and it's otherwise too close to tell if one is within that margin. Signs are counted likewise. A percentage is null where the mean size is within the margin. Agreement between methods doesn't show that they're right.", "quantities": [{"quantity": "the vertical ionisation energy, in eV", "methods_and_checks": ["Single points in PySCF, in a triple-zeta basis with diffuse functions (quadruple zeta for CCSD(T)), on ωB97X-D3(BJ) structures, with a shared spin–orbit shift and, unless the value is vertical, zero-point energy. A member may never have been made. The check that follows covers only the members that are marked as within it. On 24 measured vertical ionisation energies of transition metals' compounds (d⁰ and d¹⁰ halides and oxides, metallocenes and two carbonyls), ωB97M-V is off by a mean of 0.22 eV (2.3%), which passes the limit of 5% that was set beforehand, as do its trends."], "members": [{"member": "Fe(CO)4", "note": "The methods disagree on the spin of Fe(CO)4: the singlet is lower in B2GP-PLYP-D3(BJ), by up to 1.11 eV. The relaxed Fe(CO)4 is taken as the triplet in every method. In the reference determinant of B2GP-PLYP-D3(BJ), Fe(CO)4 is a mixture of spins (⟨S²⟩ is 2.44, against 2.00 for a pure triplet), which makes B2GP-PLYP-D3(BJ) less sure.", "ωB97M-V": 7.89, "PBE0-D3(BJ)": 8.25, "r²SCAN-D4": 8.56, "B2GP-PLYP-D3(BJ)": 8.41, "CCSD(T)": 8.18}, {"member": "FeH(CO)4", "note": "ωB97M-V lies 0.33 eV outside the other functionals' range for this value, so the main value is unsure. In smaller compounds of transition metals where it did so, CCSD(T) usually lay towards the others.", "ωB97M-V": 8.06, "PBE0-D3(BJ)": 8.39, "r²SCAN-D4": 8.61, "B2GP-PLYP-D3(BJ)": 9.16}, {"member": "FeH2(CO)4", "ωB97M-V": 9.19, "PBE0-D3(BJ)": 9.28, "r²SCAN-D4": 9.57, "B2GP-PLYP-D3(BJ)": 9.94}], "agreement": {"margin": 0.05, "all methods": {"on_each_member's_sign": {"agree": 3, "disagree": 0}, "on_each_pair's_order": {"agree": 2, "disagree": 0, "too_close_to_tell": 1}}, "PBE0-D3(BJ) against ωB97M-V": {"on_each_member's_sign": {"agree": 3, "disagree": 0}, "on_each_pair's_order": {"agree": 3, "disagree": 0}, "mean_difference": 0.26, "mean_absolute_difference_as_percent_of_the_mean_size": 3.1, "mean_absolute_difference_in_changes_between_members_as_percent_of_their_mean_size": 20.8}, "r²SCAN-D4 against ωB97M-V": {"on_each_member's_sign": {"agree": 3, "disagree": 0}, "on_each_pair's_order": {"agree": 2, "disagree": 0, "too_close_to_tell": 1}, "mean_difference": 0.533, "mean_absolute_difference_as_percent_of_the_mean_size": 6.4, "mean_absolute_difference_in_changes_between_members_as_percent_of_their_mean_size": 22.3}, "B2GP-PLYP-D3(BJ) against ωB97M-V": {"on_each_member's_sign": {"agree": 3, "disagree": 0}, "on_each_pair's_order": {"agree": 3, "disagree": 0}, "mean_difference": 0.79, "mean_absolute_difference_as_percent_of_the_mean_size": 9.4, "mean_absolute_difference_in_changes_between_members_as_percent_of_their_mean_size": 44.6}}}, {"quantity": "the adiabatic ionisation energy, in eV", "methods_and_checks": ["Single points in PySCF, in a triple-zeta basis with diffuse functions (quadruple zeta for CCSD(T)), on ωB97X-D3(BJ) structures, with a shared spin–orbit shift and, unless the value is vertical, zero-point energy. A member may never have been made. Each ion has the lowest form that any start reached. Other isomers weren't searched for, and may lie lower. The check that follows covers only the members that are marked as within it. On 23 measured adiabatic ionisation energies of transition metals' compounds (small oxides, carbonyls, Cp compounds and three monofluorides), ωB97M-V is off by a mean of 0.22 eV (2.9%), which passes the limit of 5% that was set beforehand, as do its trends."], "members": [{"member": "Fe(CO)4", "note": "It's within the check. The methods disagree on the spin of Fe(CO)4: the singlet is lower in B2GP-PLYP-D3(BJ), by up to 1.11 eV. The relaxed Fe(CO)4 is taken as the triplet in every method. The methods disagree on the spin of Fe(CO)4⁺: the quartet is lower in ωB97M-V, by up to 0.05 eV. The relaxed Fe(CO)4⁺ is taken as the doublet in every method. Its own record has more doubts.", "ωB97M-V": 6.96, "PBE0-D3(BJ)": 7.29, "r²SCAN-D4": 7.74, "B2GP-PLYP-D3(BJ)": 7.56, "CCSD(T)": 7.44}, {"member": "FeH(CO)4", "note": "ωB97M-V lies 0.42 eV outside the other functionals' range for this value, so the main value is unsure. In smaller compounds of transition metals where it did so, CCSD(T) usually lay towards the others.", "ωB97M-V": 7.69, "PBE0-D3(BJ)": 8.1, "r²SCAN-D4": 8.42, "B2GP-PLYP-D3(BJ)": 9.0}, {"member": "FeH2(CO)4", "note": "FeH2(CO)4⁺ has 2 stretched or broken Fe–H bonds (3.43, 4.04 Å), 1 stretched or broken Fe–C bond (3.11 Å), 1 new Fe–O contact at a bonding distance (2.06 Å) and 2 new C–H contacts at a bonding distance (1.10 Å). So this value isn't comparable with an intact ion's. The methods disagree on the spin of FeH2(CO)4⁺: the doublet is lower in r²SCAN-D4 and B2GP-PLYP-D3(BJ), by up to 0.39 eV. The relaxed FeH2(CO)4⁺ is taken as the quartet in every method.", "ωB97M-V": 7.53, "PBE0-D3(BJ)": 7.71, "r²SCAN-D4": 8.77, "B2GP-PLYP-D3(BJ)": 8.98}], "agreement": {"margin": 0.05, "all methods": {"on_each_member's_sign": {"agree": 3, "disagree": 0}, "on_each_pair's_order": {"agree": 2, "disagree": 1}}, "PBE0-D3(BJ) against ωB97M-V": {"on_each_member's_sign": {"agree": 3, "disagree": 0}, "on_each_pair's_order": {"agree": 3, "disagree": 0}, "mean_difference": 0.307, "mean_absolute_difference_as_percent_of_the_mean_size": 4.1, "mean_absolute_difference_in_changes_between_members_as_percent_of_their_mean_size": 31.5}, "r²SCAN-D4 against ωB97M-V": {"on_each_member's_sign": {"agree": 3, "disagree": 0}, "on_each_pair's_order": {"agree": 2, "disagree": 1}, "mean_difference": 0.917, "mean_absolute_difference_as_percent_of_the_mean_size": 12.4, "mean_absolute_difference_in_changes_between_members_as_percent_of_their_mean_size": 69.9}, "B2GP-PLYP-D3(BJ) against ωB97M-V": {"on_each_member's_sign": {"agree": 3, "disagree": 0}, "on_each_pair's_order": {"agree": 2, "disagree": 0, "too_close_to_tell": 1}, "mean_difference": 1.12, "mean_absolute_difference_as_percent_of_the_mean_size": 15.1, "mean_absolute_difference_in_changes_between_members_as_percent_of_their_mean_size": 116.4}}}, {"quantity": "the adiabatic electron affinity, in eV", "methods_and_checks": ["Single points in PySCF, in a triple-zeta basis with diffuse functions (quadruple zeta for CCSD(T)), on ωB97X-D3(BJ) structures, with a shared spin–orbit shift and, unless the value is vertical, zero-point energy. A member may never have been made. Each ion has the lowest form that any start reached. Other isomers weren't searched for, and may lie lower. The check that follows covers only the members that are marked as within it. On 36 measured adiabatic electron affinities of transition metals' compounds (mostly oxides and carbonyls, with only two halides), ωB97M-V is off by a mean of 0.20 eV (9.8%), which passes the limit of 12% that was set beforehand, as do its trends."], "members": [{"member": "Fe(CO)4", "note": "The methods disagree on the spin of Fe(CO)4: the singlet is lower in B2GP-PLYP-D3(BJ), by up to 1.11 eV. The relaxed Fe(CO)4 is taken as the triplet in every method. ωB97M-V is 0.45 eV from CCSD(T) for this value, so the main value is unsure. Its own record has more doubts.", "ωB97M-V": 1.92, "PBE0-D3(BJ)": 2.18, "r²SCAN-D4": 2.58, "B2GP-PLYP-D3(BJ)": 2.08, "CCSD(T)": 2.38}, {"member": "FeH(CO)4", "note": "The double hybrid lies 1.24 eV outside the other functionals' range for this value. Either side may be wrong, as where one determinant describes a species badly.", "ωB97M-V": 2.22, "PBE0-D3(BJ)": 2.47, "r²SCAN-D4": 2.81, "B2GP-PLYP-D3(BJ)": 4.06}, {"member": "FeH2(CO)4", "note": "FeH2(CO)4⁻ has 1 stretched or broken Fe–H bond (2.56 Å) and 1 new C–H contact at a bonding distance (1.14 Å). So this value isn't comparable with an intact ion's. ωB97M-V lies 0.35 eV outside the other functionals' range for this value, so the main value is unsure. In smaller compounds of transition metals where it did so, CCSD(T) usually lay towards the others. In the reference determinant of B2GP-PLYP-D3(BJ), FeH2(CO)4⁻ is a mixture of spins (⟨S²⟩ is 0.95, against 0.75 for a pure doublet), which makes B2GP-PLYP-D3(BJ) less sure.", "ωB97M-V": 0.36, "PBE0-D3(BJ)": 0.74, "r²SCAN-D4": 0.8, "B2GP-PLYP-D3(BJ)": 0.71}], "agreement": {"margin": 0.05, "all methods": {"on_each_member's_sign": {"agree": 3, "disagree": 0}, "on_each_pair's_order": {"agree": 3, "disagree": 0}}, "PBE0-D3(BJ) against ωB97M-V": {"on_each_member's_sign": {"agree": 3, "disagree": 0}, "on_each_pair's_order": {"agree": 3, "disagree": 0}, "mean_difference": 0.297, "mean_absolute_difference_as_percent_of_the_mean_size": 19.8, "mean_absolute_difference_in_changes_between_members_as_percent_of_their_mean_size": 7.0}, "r²SCAN-D4 against ωB97M-V": {"on_each_member's_sign": {"agree": 3, "disagree": 0}, "on_each_pair's_order": {"agree": 3, "disagree": 0}, "mean_difference": 0.563, "mean_absolute_difference_as_percent_of_the_mean_size": 37.6, "mean_absolute_difference_in_changes_between_members_as_percent_of_their_mean_size": 11.8}, "B2GP-PLYP-D3(BJ) against ωB97M-V": {"on_each_member's_sign": {"agree": 3, "disagree": 0}, "on_each_pair's_order": {"agree": 3, "disagree": 0}, "mean_difference": 0.783, "mean_absolute_difference_as_percent_of_the_mean_size": 52.2, "mean_absolute_difference_in_changes_between_members_as_percent_of_their_mean_size": 90.3}}}, {"quantity": "the peak of the total cross section for ionisation by electrons, in Å²", "methods_and_checks": ["The binary-encounter-Bethe (BEB) model, on PySCF's Hartree–Fock orbitals with its threshold moved to DFT's ionisation energy, or on G₀W₀'s levels from ωB97X-D3(BJ). Both have core potentials beyond Ne. On 1 measured peak cross section of a transition metal's compound, BEB on Hartree–Fock's levels is off by 0.30 Å² (2.0%), but that is too few to judge."], "members": [{"member": "Fe(CO)4", "note": "The methods disagree on the spin of Fe(CO)4: the singlet is lower in B2GP-PLYP-D3(BJ), by up to 1.11 eV. The relaxed Fe(CO)4 is taken as the triplet in every method. In the reference determinant of B2GP-PLYP-D3(BJ), Fe(CO)4 is a mixture of spins (⟨S²⟩ is 2.44, against 2.00 for a pure triplet), which makes B2GP-PLYP-D3(BJ) less sure.", "BEB on Hartree–Fock's levels": 12.8, "BEB on G₀W₀'s levels": 16.0}, {"member": "FeH(CO)4", "BEB on Hartree–Fock's levels": 13.2, "BEB on G₀W₀'s levels": 16.1}, {"member": "FeH2(CO)4", "BEB on Hartree–Fock's levels": 14.1, "BEB on G₀W₀'s levels": 16.2}], "agreement": {"BEB on G₀W₀'s levels against BEB on Hartree–Fock's levels": {"on_each_member's_sign": {"agree": 3, "disagree": 0}, "on_each_pair's_order": {"agree": 3, "disagree": 0}, "mean_difference": 2.73, "mean_absolute_difference_as_percent_of_the_mean_size": 20.4, "mean_absolute_difference_in_changes_between_members_as_percent_of_their_mean_size": 84.6}}}, {"quantity": "the mean static electronic polarisability, in Å³", "methods_and_checks": ["ωB97M-V without its VV10 term, in PySCF, with all electrons in x2c-TZVPPall and diffuse functions. The polarisability is the electronic part alone, from the dipole in small static fields. The check that follows covers only the members that are marked as within it. On 16 measured polarisabilities (of hydrides, halides, three metallocenes and OsO4), ωB97M-V is off by a mean of 0.31 Å³ (3.6%), which passes the limit of 6% that was set beforehand, as do its trends."], "members": [{"member": "Fe(CO)4", "note": "The methods disagree on the spin of Fe(CO)4: the singlet is lower in B2GP-PLYP-D3(BJ), by up to 1.11 eV. The relaxed Fe(CO)4 is taken as the triplet in every method. In the reference determinant of B2GP-PLYP-D3(BJ), Fe(CO)4 is a mixture of spins (⟨S²⟩ is 2.44, against 2.00 for a pure triplet), which makes B2GP-PLYP-D3(BJ) less sure.", "ωB97M-V": 14.2}, {"member": "FeH(CO)4", "ωB97M-V": 13.5}, {"member": "FeH2(CO)4", "ωB97M-V": 12.9}]}]}